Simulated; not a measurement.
{"formula": "PtSe2", "space_group": "R-3m", "property": "Seebeck coefficient against doping and temperature", "of": {"carriers": "electrons"}, "method": {"name": "Boltzmann equation at a constant relaxation time, on r²SCAN's bands with spin–orbit coupling and without rVV10", "program": "The DFT code and BoltzTraP2 26.3.1", "known_error": "In our tests on 18 doped crystals with gaps under 1 eV in r²SCAN, it missed 76 measured coefficients by 24 μV/K in the median, and nine in ten by under 100."}, "notes": ["The undoped values hang on the gap, and the coefficient above all on the assumption that electrons and holes have the same relaxation time. At 300 K they hold only for a perfect crystal, since a real one's defects can outnumber so few carriers.", "Each mass is that of one parabolic band with as many electrons and the same conductivity or Seebeck coefficient. Those are of the electrons alone, and count the undoped crystal's own among them.", "The values without an axis are for grains of all orientations side by side.", "While one sign of carrier conducts, the coefficient depends on how the relaxation time changes with energy, and not on its length. The second set of values has scattering in proportion to the density of states, which in doped crystals missed measurements by more, nearly always falling short, and sometimes had the wrong sign.", "Doping only moves the Fermi level in the static crystal's bands, which is crude at 10²¹ per cm³. Phonon drag and polarons are left out, and whether the crystal can be so doped or so heated isn't calculated."], "caution": "Some of these results are doubtful; see the notes after them.", "values": {"net_doping_per_cm3": [1e+18, 1e+19, 1e+20, 1e+21], "seebeck_coefficient_microvolt_per_K": {"300 K": [-570, -373, -190, -62], "600 K": [-328, -448, -280, -113], "900 K": [-200, -264, -318, -152]}, "seebeck_coefficient_with_scattering_by_density_of_states_microvolt_per_K": {"300 K": [-508, -312, -135, -33], "600 K": [-299, -386, -218, -67], "900 K": [-155, -211, -255, -98]}, "seebeck_coefficient_by_axis_microvolt_per_K": {"a": {"300 K": [-569, -373, -190, -62], "600 K": [-365, -452, -280, -114], "900 K": [-213, -274, -321, -154]}, "c": {"300 K": [-570, -374, -191, -60], "600 K": [-256, -438, -279, -110], "900 K": [-175, -241, -313, -148]}}, "conductivity_over_relaxation_time_1e18_per_ohm_m_s": {"300 K": [0.066, 0.66, 6.6, 65], "600 K": [0.23, 0.69, 6.5, 62], "900 K": [1.7, 1.9, 6.5, 59]}, "conductivity_over_relaxation_time_by_axis_1e18_per_ohm_m_s": {"a": {"300 K": [0.068, 0.68, 6.9, 67], "600 K": [0.23, 0.72, 6.8, 65], "900 K": [1.7, 1.9, 6.7, 61]}, "c": {"300 K": [0.06, 0.6, 6.1, 60], "600 K": [0.23, 0.64, 6.0, 57], "900 K": [1.6, 1.8, 5.9, 53]}}, "undoped_seebeck_coefficient_microvolt_per_K": {"300 K": -400, "600 K": -246, "900 K": -192}, "undoped_seebeck_coefficient_with_scattering_by_density_of_states_microvolt_per_K": {"300 K": -505, "600 K": -228, "900 K": -148}, "undoped_seebeck_coefficient_by_axis_microvolt_per_K": {"a": {"300 K": -573, "600 K": -291, "900 K": -204}, "c": {"300 K": -123, "600 K": -160, "900 K": -166}}, "undoped_conductivity_over_relaxation_time_1e18_per_ohm_m_s": {"300 K": 0.00082, "600 K": 0.21, "900 K": 1.6}, "undoped_conductivity_over_relaxation_time_by_axis_1e18_per_ohm_m_s": {"a": {"300 K": 0.00076, "600 K": 0.2, "900 K": 1.7}, "c": {"300 K": 0.00095, "600 K": 0.21, "900 K": 1.6}}, "undoped_carriers_of_each_sign_per_cm3": {"300 K": 8900000000000000.0, "600 K": 2.2e+18, "900 K": 1.8e+19}, "fermi_level_above_the_conduction_band_bottom_eV": {"300 K": [-0.1, -0.04, 0.03, 0.18], "600 K": [-0.21, -0.14, -0.02, 0.17], "900 K": [-0.22, -0.21, -0.09, 0.14]}, "conductivity_mass_in_electron_masses": {"300 K": [0.43, 0.43, 0.43, 0.43], "600 K": [0.43, 0.43, 0.43, 0.45], "900 K": [0.45, 0.45, 0.46, 0.48]}, "seebeck_mass_in_electron_masses": {"300 K": [1.8, 1.8, 1.9, 2.1], "600 K": [2.0, 2.0, 2.0, 2.1], "900 K": [2.0, 2.0, 2.1, 2.1]}, "highest_power_factor_over_relaxation_time_1e10_W_per_m_K2_s": {"300 K": 29, "600 K": 81, "900 K": 140}, "doping_at_that_power_factor_per_cm3": {"300 K": 3e+20, "600 K": 7e+20, "900 K": 1e+21}, "seebeck_coefficient_at_that_power_factor_microvolt_per_K": {"300 K": -112, "600 K": -135, "900 K": -152}, "gap_of_these_bands_eV": 0.47}, "structure": {"cell": {"a": 3.692, "c": 17.276}, "sites": [["Pt", "3a", 0, 0, 0], ["Se", "6c", 0, 0, 0.2568]], "relaxed_in": "r²SCAN+rVV10", "starting_structure": "a calculated one from the Open Quantum Materials Database"}, "ground_state": {"method": "r²SCAN+rVV10", "program": "dft", "energy_above_hull_meV_per_atom": 10, "magnetic_order": "none"}, "notes_on_the_results": {"notes": ["The undoped crystal's own electrons and holes change the coefficient by 10 μV/K or more up to 10¹⁹ per cm³ at 600 K and up to 10²⁰ at 900 K, and the second set's often at heavier doping and lower temperature too. Those values hang on the gap, and on giving electrons and holes the same relaxation time. r²SCAN usually makes a gap too narrow. HSE06 gives these bands a gap of 0.76 eV.", "The bands have a gap of 0.47 eV, against a gap of 0.50 eV without spin–orbit coupling.", "Within 0.3 eV of their bottom, the conduction bands have minima at a point near k = (0.25, 0.25, 0) (6 valleys) and at a point near k = (0.26, 0, 0.96) (6 valleys, 0.06 eV higher). Here k is in the reciprocal axes of the conventional cell. Valleys with a barrier of under 15 meV between them count as one. Where two bands cross, the interpolation can make the crossing look like a valley.", "The sums count the calculated bands' states within 1.2 eV of the band edges, with BoltzTraP2's limit on the Fermi function's argument (fd._FD_XMAX) set to 60. For the second set, our script finds the mean squared velocity at each energy in bins of 0.005 meV, on up to eight randomly shifted k-meshes.", "BoltzTraP2 interpolated the bands from 509 k-points that symmetry leaves distinct, and misses further points near the edges by about 1 meV. As a check, the sums were repeated with those further points in the interpolation, with other random shifts. That changes the given tables of Seebeck coefficients and conductivities by 1% or less, with a coefficient's size taken as at least 86 μV/K and at most 500.", "The highest power factor is sought among the dopings of 10¹⁷ to 10²¹ per cm³ that give the coefficient the carriers' own sign, and leave the Fermi level within 0.5 eV of the gap. At 900 K it is still rising at one of those limits.", "The remaining notes are on the crystal's structure and ground state.", "The crystal lies 10 meV per atom above another structure of this formula, a measured one (COD 1539198) in space group P-3m1.", "In r²SCAN+rVV10, a gap as narrow as this crystal's is often half the real one, or less."]}, "run_times": {"this_property": ["r²SCAN single point, 2 runs (3 atoms): 5 s (196 k-points) and 5 s (675 k-points) on 4 vCPUs (AMD EPYC).", "r²SCAN single point with band energies, 3 runs (3 atoms, 338 k-points): from 5 s (bands at 11 k-points) to 8 s (bands at 214 k-points) on 4 vCPUs (AMD EPYC), summing to 19 s.", "r²SCAN+SOC single point with band energies (3 atoms, 256 k-points, bands at 72 k-points): 7 s on 4 vCPUs (AMD EPYC).", "r²SCAN+SOC single point with band energies, 2 runs (3 atoms, 256 k-points): 12 s (bands at 216 k-points) and 13 s (bands at 261 k-points) on 16 vCPUs (AMD EPYC).", "BoltzTraP2, band interpolation and Boltzmann transport, 2 runs (3 atoms, 5 bands): 17 s (509 irreducible k-points) and 17 s (549 irreducible k-points) on 4 vCPUs (AMD EPYC).", "BoltzTraP2, band interpolation and search for valleys (3 atoms, 5 bands, 509 irreducible k-points): 6 s on 4 vCPUs (AMD EPYC).", "Together these used 12 vCPU-minutes."]}}